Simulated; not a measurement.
{"formula": "ScIn2AlO6", "space_group": "R3", "property": "infrared spectrum", "method": {"name": "r²SCAN, from the harmonic vibrations at Γ and the Born charges", "program": "dft", "known_error": "In our tests of r²SCAN on 200 measured infrared and Raman lines of 41 crystals, half of the frequencies were within 1.6% and nine in ten within 7%, soft ones worst, but no intensity was compared with a measurement."}, "notes": ["By symmetry, the optical modes are 9A + 9E, seen in both Raman and infrared spectra.", "Only a few kinds of bond are examined in naming a mode's motion, so it may also stretch others.", "The lines are at their harmonic, transverse frequencies. Stability away from Γ wasn't calculated. Intensities are areas, averaged over directions and for a mole of the formula as it's written. A relative one has the largest as 100. Brackets give the direction of the field that is absorbed. Only the main shares of the kinetic energy are given.", "The remaining notes are on the crystal's structure and ground state.", "The gap in r²SCAN is typically 20 to 30% too narrow, by our tests."], "caution": "Some of these results are doubtful; see the notes after them.", "values": {"infrared_active_lines": 18, "strongest_line_cm-1": 417, "its_intensity_km_per_mol": 2283, "total_intensity_km_per_mol": 8647, "highest_polar_longitudinal_frequency_cm-1": 706, "lines": [{"frequency_cm-1": 148, "symmetry": "A (∥ c)", "relative_intensity": 0, "raman_active": true, "kinetic_energy": "In 89%"}, {"frequency_cm-1": 183, "symmetry": "E (⊥ c)", "relative_intensity": 0, "raman_active": true, "kinetic_energy": "In 91%"}, {"frequency_cm-1": 209, "symmetry": "A (∥ c)", "relative_intensity": 18, "raman_active": true, "kinetic_energy": "In 41%, O 37%"}, {"frequency_cm-1": 249, "symmetry": "E (⊥ c)", "relative_intensity": 9, "raman_active": true, "kinetic_energy": "Sc 35%, In 32%, O 25%"}, {"frequency_cm-1": 280, "symmetry": "E (⊥ c)", "relative_intensity": 11, "raman_active": true, "kinetic_energy": "O 85%"}, {"frequency_cm-1": 304, "symmetry": "A (∥ c)", "relative_intensity": 51, "raman_active": true, "kinetic_energy": "Sc 53%, O 40%"}, {"frequency_cm-1": 313, "symmetry": "E (⊥ c)", "relative_intensity": 40, "raman_active": true, "kinetic_energy": "O 72%, Sc 24%"}, {"frequency_cm-1": 372, "symmetry": "E (⊥ c)", "relative_intensity": 3, "raman_active": true, "kinetic_energy": "O 58%, Al 36%"}, {"frequency_cm-1": 412, "symmetry": "A (∥ c)", "relative_intensity": 2, "raman_active": true, "kinetic_energy": "O 58%, Al 33%"}, {"frequency_cm-1": 417, "symmetry": "E (⊥ c)", "relative_intensity": 100, "raman_active": true, "kinetic_energy": "O 75%"}, {"frequency_cm-1": 421, "symmetry": "A (∥ c)", "relative_intensity": 14, "raman_active": true, "kinetic_energy": "O 49%, Al 42%"}, {"frequency_cm-1": 476, "symmetry": "E (⊥ c)", "relative_intensity": 83, "raman_active": true, "kinetic_energy": "O 63%, Al 29%", "motion": "stretches Al–O"}, {"frequency_cm-1": 485, "symmetry": "A (∥ c)", "relative_intensity": 26, "raman_active": true, "kinetic_energy": "O 96%"}, {"frequency_cm-1": 520, "symmetry": "E (⊥ c)", "relative_intensity": 9, "raman_active": true, "kinetic_energy": "O 95%"}, {"frequency_cm-1": 524, "symmetry": "A (∥ c)", "relative_intensity": 10, "raman_active": true, "kinetic_energy": "O 97%"}, {"frequency_cm-1": 588, "symmetry": "A (∥ c)", "relative_intensity": 0, "raman_active": true, "kinetic_energy": "O 100%"}, {"frequency_cm-1": 613, "symmetry": "E (⊥ c)", "relative_intensity": 2, "raman_active": true, "kinetic_energy": "O 97%"}, {"frequency_cm-1": 671, "symmetry": "A (∥ c)", "relative_intensity": 0, "raman_active": true, "kinetic_energy": "O 99%"}]}, "structure": {"cell": {"a": 5.272, "c": 13.995}, "sites": [["Sc", "3a", 0, 0, 0], ["In", "3a", 0, 0, 0.2148], ["In", "3a", 0, 0, 0.7201], ["Al", "3a", 0, 0, 0.5057], ["O", "9b", 0.0264, 0.7275, 0.5977], ["O", "9b", 0.0462, 0.3337, 0.1044]], "relaxed_in": "r²SCAN", "starting_structure": "a calculated one from the Alexandria database"}, "ground_state": {"method": "r²SCAN", "program": "dft", "energy_above_hull_meV_per_atom": 64, "magnetic_order": "none"}, "notes_on_the_results": {"notes": ["The second strongest line, at 476 cm⁻¹, is 83% as strong as the strongest, so a small error could make them change places.", "The Born charges, as means over directions and each element's atoms, are 3.76 for Sc, 3.35 for In, 3.27 for Al and −2.29 for O. A line's dipole needn't follow from the mean Born charges, since their principal values run from −3.02 to −1.70 for O."]}, "run_times": {"this_property": ["r²SCAN DFPT Γ-point phonons, permittivity and Born charges with their ground state (10 atoms, 98 k-points, further k-points of its own for the field's response): 29 s on 16 vCPUs (Intel Xeon)."]}}